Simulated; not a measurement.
{"formula": "Sr3RhN3", "space_group": "P6_3/m", "property": "relaxed structure and formation energy", "method": {"name": "r²SCAN", "program": "dft", "known_error": "On compounds other than oxides and halides in our tests, it missed measured formation enthalpies by 0.06 eV per atom and volumes by 1.6% on average. Its competing phases and elements may have used one too. Put on one zero, their energies agreed within 0.13 meV per atom in nine of ten, but about one magnetic run in fifty ended in another state."}, "notes": ["A learned potential took the relaxation's first steps, and DFT finished it. No distortion of lower symmetry was looked for, except any that an order of spins or orbitals brings, so the crystal may be unstable against one.", "The hull is built from a list of measured and predicted phases of these elements, in the same method. Most of those were relaxed by a learned potential and then loosely by DFT, which in a few left the potential's cell as it was.", "In our tests the cohesive energies of 22 transition metals missed by 0.4 eV per atom on average, and a compound carries its elements' errors in proportion.", "The states at the Fermi level are averaged over about 0.1 eV.", "The formation energy is relative to fcc Sr (ferromagnetic in r²SCAN, unlike the real metal; the moments lower that metal by about 8 meV per Sr atom), fcc Rh and N₂ molecules.", "Our list of phases has no other structure of this formula, so none was compared.", "The relaxed crystal is itself among the listed phases, one from the Materials Project.", "r²SCAN can give a metal moments that are too large, or that the real one lacks, and can choose the wrong order."], "caution": "Some of these results are doubtful; see the notes after them.", "structure": {"cell": {"a": 7.675, "c": 5.297}, "sites": [["Sr", "6h", 0.363, 0.0941, 0.25], ["Rh", "2c", "1/3", "2/3", 0.25], ["N", "6h", 0.106, 0.7002, 0.25]], "relaxed_in": "r²SCAN", "before_relaxation": {"source": "a calculated one from the Materials Project", "space_group": "P6_3/m", "cell": {"a": 7.69, "c": 5.306}, "sites": [["Sr", "6h", 0.3633, 0.0941, 0.25], ["Rh", "2c", "1/3", "2/3", 0.25], ["N", "6h", 0.1065, 0.7008, 0.25]]}}, "values": {"formation_energy_eV_per_atom": -0.611, "energy_above_hull_meV_per_atom": 59, "cohesive_energy_eV_per_atom": 4.21, "band_gap_eV": 0.0, "states_at_fermi_level_per_eV_per_atom": 0.45, "unenhanced_sommerfeld_coefficient_mJ_per_K2_per_mol_of_atoms": 1.07, "density_g_per_cm3": 5.01, "volume_Å3_per_atom": 19.3, "magnetic_order": "ferromagnetic", "kind_of_order_is_decided_in_this_method": false, "net_moment_μB_per_formula_unit": 0.86, "dimensions_of_bonding": 3, "is_polar": false, "nearest_neighbours_Å": {"Rh–N": 1.89, "Sr–N": 2.66}, "neighbours": {"Sr": "5 N (3 at 2.66, 1 at 2.67 and 1 at 2.87 Å) [distorted SrN₅ square pyramid]", "Rh": "3 N at 1.89 Å [RhN₃ trigonal plane]", "N": "1 Rh at 1.89 Å and 5 Sr (3 at 2.66, 1 at 2.67 and 1 at 2.87 Å)"}, "shortest_distances_of_other_pairs_Å": {"Sr–Rh": 3.17, "Sr–Sr": 3.65}, "lowest_mixture_of_other_formulas": [{"formula": "SrN", "space_group": "C2/m", "share_of_atoms": 0.571, "formation_energy_eV_per_atom": -0.679, "structure_is_from": "the Materials Project"}, {"formula": "SrRhN", "space_group": "P4_2/mmc", "share_of_atoms": 0.429, "formation_energy_eV_per_atom": -0.658, "structure_is_from": "Alexandria"}], "energy_above_that_mixture_meV_per_atom": 59}, "notes_on_the_results": {"notes": ["Through its 5 N, Sr shares edges with 6 Sr and 1 Rh, and corners with 8 Sr (Sr–N–Sr 83 to 168°) and 3 Rh. Through its 3 N, Rh shares edges with 3 Sr, and corners with 9 Sr.", "The magnetic order is undecided, since the lowest states are too close to rank with confidence."]}, "run_times": {"relaxation_and_ground_state": ["r²SCAN single point, 3 runs (14 atoms): from 11 s (175 k-points, light settings) to 14 s (80 k-points, spin-polarised, light settings) on 4 vCPUs (AMD EPYC), summing to 37 s.", "r²SCAN single point, 11 runs (spin-polarised): from 8 s (14 atoms, 200 k-points, light settings) to 81 s (28 atoms, 240 k-points) on 16 vCPUs (AMD EPYC), summing to 4.1 min.", "r²SCAN relaxation, 4 runs (spin-polarised): from 14 s (14 atoms, 175 k-points, 5 steps) to 2.1 min (28 atoms, 240 k-points, 5 steps) on 16 vCPUs (AMD EPYC), summing to 3.9 min.", "r²SCAN single point (14 atoms, 175 k-points, spin-polarised, light settings): 17 s on 16 vCPUs (AMD EPYC).", "r²SCAN single point with band energies (14 atoms, 480 k-points, bands at 124 k-points, spin-polarised): 37 s on 16 vCPUs (AMD EPYC).", "Together these used 2.4 vCPU-hours."]}}